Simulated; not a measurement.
{"formula": "Ag2SnSe3", "space_group": "Imm2", "property": "point defect", "of": {"defect": "Se vacancy", "site": ["Se", "4d", 0, 0.1679, 0.2512]}, "method": {"name": "r²SCAN+rVV10 supercell at one k-point, searched from several starting structures in PBEsol, corrected for its size, and set against HSE06's band edges", "program": "VASP 6.6.1, with our DFT code for the band edges and the permittivity, and pydefect 0.10.1 for the correction", "known_error": "Seven anion vacancies' levels were 0.6 eV from measured ones on average; formation energies were 0.5 eV off for Schottky and Frenkel pairs, nearly all in halides, and a like calculation of neutral oxygen vacancies was 0.8 eV off; those tests had no host whose gap r²SCAN closes."}, "notes": ["The values leave out spin–orbit coupling.", "The remaining notes are on the crystal's structure and ground state.", "r²SCAN+rVV10 puts Cu's and Ag's filled d levels too high, so such a compound's gap is typically 0.6 to 1.1 eV too narrow, and can close."], "caution": "Some of these results are doubtful; see the notes after them.", "structure": {"cell": {"a": 4.216, "b": 12.638, "c": 6.156}, "sites": [["Ag", "4d", 0, 0.3357, 0], ["Sn", "2a", 0, 0, 0.0338], ["Se", "2b", 0, 0.5, 0.2707], ["Se", "4d", 0, 0.1679, 0.2512]], "relaxed_in": "r²SCAN+rVV10", "starting_structure": "a calculated one from the Open Quantum Materials Database"}, "values": {"host_band_gap_eV": 0.11, "stable_charges": [0], "further_charges_may_be_stable": true, "transition_levels": [], "formation_energy_with_fermi_level_at_valence_band_top_eV": {"0": 1.19}, "formation_energy_with_fermi_level_in_mid_gap_eV": 1.19, "growth_for_these_energies": {"favours_the_defect": "most", "chemical_potentials_from_elements_at_0_K_eV": {"Se": -0.19}, "in_equilibrium_with": ["the phases into which the crystal would decompose, in its place", "solid Ag₈SnSe₆ from the Materials Project", "solid AgSnSe₂ from the Materials Project"]}, "opposite_growth": {"chemical_potentials_from_elements_at_0_K_eV": {"Se": -0.05}, "in_equilibrium_with": ["the phases into which the crystal would decompose, in its place", "solid SnSe₂ from the Materials Project", "solid AgSe₂ (structure by analogy)"], "adds_to_formation_energy_eV": 0.14}}, "ground_state": {"method": "r²SCAN+rVV10", "program": "our DFT code", "energy_above_hull_meV_per_atom": 34, "magnetic_order": "none"}, "notes_on_the_results": {"notes": ["Charges from +2 to 0 were calculated, in a supercell of 48 atoms whose images lie 10.4 Å apart. There, at one mean-value k-point, away from Γ, VASP relaxed seven defect structures with PBEsol, and then, with r²SCAN+rVV10, the best at each charge that the defect held. A relaxation stops, often at its first step in the second functional, once it is predicted to gain under 4 meV more in the first or 8 meV in the second, and that gain is counted. One that runs out of steps may have up to 50 meV left. The size correction (after Kumagai and Oba) uses a static permittivity of 10.0 to 13.0 by axis, from our DFT code's perturbation theory with r²SCAN. That functional gives this crystal next to no gap, so the permittivity is a rough one, from a coarse k-mesh that avoids the points of high symmetry, and with the response to a field in HSE06. Of two sites it is on the one that is lowest at a charge of +2, by 0.68 eV in PBEsol. Its other charges were started only there, and on another site its levels may differ.", "Aligned by the mean electrostatic potential, HSE06's valence-band top lies 0.35 eV below r²SCAN+rVV10's, and its conduction-band bottom 0.19 eV below r²SCAN+rVV10's, whose bands overlap by 0.05 eV with the supercell's settings. Since its bands meet or nearly do, r²SCAN+rVV10's edges needn't be the same states as HSE06's, so whatever rests on them is rough. Unless it is said below, a deep level stays put while those edges move, so its depth changes by that edge's shift.", "The defect is neutral at every Fermi level, with no level in the gap.", "At a charge of 0, its nearest Sn (at first 2.51 Å away) moves about 0.6 Å inwards, and its 3 nearest Ag (at first 2.61 Å away) move about 0.7 Å outwards.", "These energies put the crystal 34 meV per atom above its competing phases of other formulas, so it is taken as level with them, which narrows the chemical potentials' range or fixes them.", "No run was made at a negative charge, since the search stops where PBEsol shows no level of the defect's own for more electrons, so such a state isn't ruled out.", "The remaining notes are on the crystal's structure and ground state.", "Another structure of this formula, one built by analogy in space group Cc, lies 16 meV per atom below the crystal."]}, "run_times": {"this_property": ["Our DFT code, r²SCAN single point, 2 runs (6 atoms): 8 s (72 k-points) and 24 s (540 k-points) on 4 vCPUs (AMD EPYC).", "Our DFT code, r²SCAN single point with band energies, 2 runs (6 atoms, 320 k-points): 13 s (bands at 210 k-points) and 27 s (bands at 711 k-points) on 16 vCPUs (AMD EPYC).", "Our DFT code, r²SCAN single point with band energies, 3 runs (6 atoms): from 12 s (135 k-points, bands at 4 k-points) to 23 s (320 k-points, bands at 36 k-points) on 4 vCPUs (AMD EPYC), summing to 56 s.", "Our DFT code, HSE06 single point with band energies, 3 runs (6 atoms, 135 k-points): from 2.1 min (bands at 5 k-points) to 2.4 min (bands at 7 k-points) on 16 vCPUs (AMD EPYC), summing to 6.8 min.", "Our DFT code, HSE06 single point (6 atoms, 135 k-points): 65 s on 16 vCPUs (AMD EPYC).", "Our DFT code, r²SCAN DFPT permittivity and Born charges with their ground state, stopped by an error (6 atoms, 48 k-points): 78 s on 16 vCPUs (AMD EPYC).", "Our DFT code, HSE06 DFPT permittivity and Born charges with their ground state (6 atoms, 48 k-points): 24 min on 16 vCPUs (AMD EPYC).", "Our DFT code, r²SCAN DFPT Γ-point phonons with their ground state (6 atoms, 48 k-points): 8.5 min on 4 vCPUs (AMD EPYC).", "pydefect, finite-size charge corrections, 4 runs: 2 to 3 s each on 4 vCPUs (AMD EPYC), summing to 10 s.", "Its runs, timed or not, include those on the perfect crystal, and any on an element, but not those behind its hull of competing phases."]}}